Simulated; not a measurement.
{"material": "amorphous Ta₀.₇Sc₀.₃O₂.₂ on GaN", "family": "amorphous insulators on GaN and silicon carbide", "design": {"channel": "GaN", "host": "Ta", "guest": "Sc", "share": 0.3, "nitrogen": 0}, "what": "one periodic stack of amorphous Ta₀.₇Sc₀.₃O₂.₂ and GaN(0001), with two interfaces", "formula": "Ga120Sc10Ta24H18N120O84", "method": "Quenched from the melt with the learned potential PET-MAD, and partly relaxed in r²SCAN with the channel's inner planes held. The barriers use this stack's line-up, HSE06 edges for the channel, and dielectric-dependent PBE0 edges for the vibrating glass. The channel is two mirrored halves, whose backs are capped with hydrogen and face each other across a gap.", "check_against_measurements": {"summary": "Barriers for holes were compared with 18 photoemission values from three groups, mostly of simple oxides on GaN. A change of insulator within one group's values was 0.63 eV off, against 1.03 eV for predicting no change, but among the metal oxides alone it was hardly better than predicting no change. Barriers for electrons failed the same check (1.6 eV off, no better than no change), and oxynitrides, the interface's own dipole and the other properties are unchecked.", "properties": {"barrier for holes": {"bar": "missed, with an error in a change of 0.63 eV, where 0.5 was allowed and predicting no change gives 1.03", "least_change_taken_as_resolved": "0.65 eV"}}, "failed": {"barrier for electrons": "an error in a change of 1.63 eV, against a bar of 0.50 and 1.60 for predicting no change"}}, "known_limit": "Against 12 measured cases on GaN and SiC, ten of this method's conduction edges were within about 0.8 eV, as often high as low. MgO's was about 3 eV too low, and that of an oxide of Al and Ti 1.5 eV too high. So a change in the barrier for electrons between insulators was no better than predicting none.", "caveats": ["By our own rule, a cell is partly crystallised if its cations' strongest Bragg peak is over half a perfect crystal's. Glassy ones have 0.15 to 0.4 of it, and some lie between.", "The hybrid's gaps of these glasses can miss those of real films by about 2 eV either way. Silica's is 9.9 eV against a measured 8.9 (Afanas'ev and Stesmans, 2000), and MgO's barriers on GaN are 2.3 eV for holes and 0.1 for electrons, against a measured 1.2 and 2.8 (Supardan and colleagues, 2019)."], "against_photoemission": "This very pair wasn't compared. In the check's Ta₂O₅ on GaN, the insulator's conduction edge over the channel's valence edge is 0.78 eV above one group's measured value, and the barrier for holes is 0.44 eV above one group's measured value. This design may miss by another amount.", "quench_ps": 13.8, "partly_crystallised": false, "strongest_bragg_peak_of_the_cations": 0.382, "barriers_ev": {"electrons": 1.259, "holes": 1.416}, "r2scan_gap_at_one_k_point_ev": 2.263, "largest_force_left_ev_angstrom": 0.098, "structure_from_learned_potential": {"lattice_angstrom": [[9.567, 5.524, 0.0], [-9.567, 5.524, 0.0], [0.0, 0.0, 47.056]], "sites_fractional": [["Ga", 0.003, 0.5045, 0.5953], ["Ga", 0.1684, 0.8382, 0.595], ["Ga", 0.0018, 0.0029, 0.5963], ["Ga", 0.1661, 0.3378, 0.5951], ["Ga", 0.3343, 0.6714, 0.596], ["Ga", 0.3352, 0.1741, 0.5969], ["Ga", 0.4977, 0.5025, 0.5946], ["Ga", 0.6658, 0.8375, 0.5956], ["Ga", 0.5012, 0.0042, 0.5983], ["Ga", 0.6638, 0.3378, 0.5972], ["Ga", 0.8352, 0.6707, 0.5977], ["Ga", 0.8355, 0.1714, 0.5956], ["N", 0.1682, 0.6712, 0.582], ["N", 0.3364, 0.0064, 0.5834], ["N", 0.1681, 0.1705, 0.5828], ["N", 0.3328, 0.5055, 0.582], ["N", 0.5001, 0.8389, 0.5826], ["N", 0.5, 0.3368, 0.5818], ["N", 0.6681, 0.6706, 0.5835], ["N", 0.8335, 0.0034, 0.5824], ["N", 0.6663, 0.1703, 0.5836], ["N", 0.8334, 0.5029, 0.5837], ["N", 0.0002, 0.8347, 0.5826], ["N", 0.9981, 0.3369, 0.5815], ["Ga", 0.1671, 0.6671, 0.5408], ["Ga", 0.3345, 0.0013, 0.5416], ["Ga", 0.1671, 0.167, 0.5413], ["Ga", 0.3331, 0.5008, 0.5408], ["Ga", 0.4999, 0.8344, 0.5412], ["Ga", 0.5, 0.3332, 0.5409], ["Ga", 0.6674, 0.6673, 0.5414], ["Ga", 0.8335, 0.0006, 0.5411], ["Ga", 0.6663, 0.1669, 0.5418], ["Ga", 0.833, 0.5002, 0.5417], ["Ga", 0.9997, 0.8331, 0.5412], ["Ga", 0.9994, 0.3336, 0.5406], ["N", 0.0, 0.5, 0.5275], ["N", 0.1667, 0.8333, 0.5275], ["N", 0.0, 0.0, 0.5275], ["N", 0.1667, 0.3333, 0.5275], ["N", 0.3333, 0.6667, 0.5275], ["N", 0.3333, 0.1667, 0.5275], ["N", 0.5, 0.5, 0.5275], ["N", 0.6667, 0.8333, 0.5275], ["N", 0.5, 0.0, 0.5275], ["N", 0.6667, 0.3333, 0.5275], ["N", 0.8333, 0.6667, 0.5275], ["N", 0.8333, 0.1667, 0.5275], ["Ga", 0.0, 0.5, 0.4859], ["Ga", 0.1667, 0.8333, 0.4859], ["Ga", 0.0, 0.0, 0.4859], ["Ga", 0.1667, 0.3333, 0.4859], ["Ga", 0.3333, 0.6667, 0.4859], ["Ga", 0.3333, 0.1667, 0.4859], ["Ga", 0.5, 0.5, 0.4859], ["Ga", 0.6667, 0.8333, 0.4859], ["Ga", 0.5, 0.0, 0.4859], ["Ga", 0.6667, 0.3333, 0.4859], ["Ga", 0.8333, 0.6667, 0.4859], ["Ga", 0.8333, 0.1667, 0.4859], ["N", 0.1667, 0.6667, 0.4723], ["N", 0.3333, 1.0, 0.4723], ["N", 0.1667, 0.1667, 0.4723], ["N", 0.3333, 0.5, 0.4723], ["N", 0.5, 0.8333, 0.4723], ["N", 0.5, 0.3333, 0.4723], ["N", 0.6667, 0.6667, 0.4723], ["N", 0.8333, 1.0, 0.4723], ["N", 0.6667, 0.1667, 0.4723], ["N", 0.8333, 0.5, 0.4723], ["N", 0.0, 0.8333, 0.4723], ["N", 1.0, 0.3333, 0.4723], ["Ga", 0.1667, 0.6667, 0.4307], ["Ga", 0.3333, 1.0, 0.4307], ["Ga", 0.1667, 0.1667, 0.4307], ["Ga", 0.3333, 0.5, 0.4307], ["Ga", 0.5, 0.8333, 0.4307], ["Ga", 0.5, 0.3333, 0.4307], ["Ga", 0.6667, 0.6667, 0.4307], ["Ga", 0.8333, 1.0, 0.4307], ["Ga", 0.6667, 0.1667, 0.4307], ["Ga", 0.8333, 0.5, 0.4307], ["Ga", 0.0, 0.8333, 0.4307], ["Ga", 1.0, 0.3333, 0.4307], ["N", 0.0, 0.5, 0.4171], ["N", 0.1667, 0.8333, 0.4171], ["N", 0.0, 0.0, 0.4171], ["N", 0.1667, 0.3333, 0.4171], ["N", 0.3333, 0.6667, 0.4171], ["N", 0.3333, 0.1667, 0.4171], ["N", 0.5, 0.5, 0.4171], ["N", 0.6667, 0.8333, 0.4171], ["N", 0.5, 0.0, 0.4171], ["N", 0.6667, 0.3333, 0.4171], ["N", 0.8333, 0.6667, 0.4171], ["N", 0.8333, 0.1667, 0.4171], ["Ga", 0.0, 0.5, 0.3755], ["Ga", 0.1667, 0.8333, 0.3755], ["Ga", 0.0, 0.0, 0.3755], ["Ga", 0.1667, 0.3333, 0.3755], ["Ga", 0.3333, 0.6667, 0.3755], ["Ga", 0.3333, 0.1667, 0.3755], ["Ga", 0.5, 0.5, 0.3755], ["Ga", 0.6667, 0.8333, 0.3755], ["Ga", 0.5, 0.0, 0.3755], ["Ga", 0.6667, 0.3333, 0.3755], ["Ga", 0.8333, 0.6667, 0.3755], ["Ga", 0.8333, 0.1667, 0.3755], ["N", 0.1667, 0.6667, 0.3619], ["N", 0.3333, 1.0, 0.3619], ["N", 0.1667, 0.1667, 0.3619], ["N", 0.3333, 0.5, 0.3619], ["N", 0.5, 0.8333, 0.3619], ["N", 0.5, 0.3333, 0.3619], ["N", 0.6667, 0.6667, 0.3619], ["N", 0.8333, 1.0, 0.3619], ["N", 0.6667, 0.1667, 0.3619], ["N", 0.8333, 0.5, 0.3619], ["N", 0.0, 0.8333, 0.3619], ["N", 1.0, 0.3333, 0.3619], ["H", 0.3333, 1.0, 0.3402], ["H", 0.1667, 0.1667, 0.3402], ["H", 0.3333, 0.5, 0.3402], ["H", 0.5, 0.8333, 0.3402], ["H", 0.6667, 0.6667, 0.3402], ["H", 0.6667, 0.1667, 0.3402], ["H", 0.8333, 0.5, 0.3402], ["H", 0.0, 0.8333, 0.3402], ["H", 1.0, 0.3333, 0.3402], ["Ga", 0.0, 0.5005, 0.9998], ["Ga", 0.1655, 0.8304, 0.9997], ["Ga", 0.9976, 0.9961, 0.0], ["Ga", 0.1618, 0.3264, 0.0003], ["Ga", 0.3355, 0.6658, 0.0], ["Ga", 0.3348, 0.1665, 0.0009], ["Ga", 0.4971, 0.4974, 0.9995], ["Ga", 0.6672, 0.8304, 0.9995], ["Ga", 0.5005, 0.0016, 0.0001], ["Ga", 0.6676, 0.3355, 0.0018], ["Ga", 0.8346, 0.6658, 0.9999], ["Ga", 0.8327, 0.1632, 0.0027], ["N", 0.1692, 0.6658, 0.0136], ["N", 0.3326, 0.9979, 0.0134], ["N", 0.1655, 0.1617, 0.0139], ["N", 0.3292, 0.4961, 0.0133], ["N", 0.5026, 0.8357, 0.0131], ["N", 0.5002, 0.3347, 0.0144], ["N", 0.6651, 0.6621, 0.0134], ["N", 0.8311, 0.9941, 0.0148], ["N", 0.6656, 0.1663, 0.0139], ["N", 0.8338, 0.5001, 0.014], ["N", 0.0014, 0.8323, 0.0139], ["N", 0.9999, 0.3343, 0.0138], ["Ga", 0.1673, 0.6667, 0.0549], ["Ga", 0.333, 0.9994, 0.055], ["Ga", 0.1663, 0.1657, 0.0552], ["Ga", 0.3329, 0.4995, 0.0549], ["Ga", 0.5009, 0.8339, 0.0549], ["Ga", 0.5, 0.3341, 0.0554], ["Ga", 0.6666, 0.6659, 0.0548], ["Ga", 0.833, 0.9983, 0.0556], ["Ga", 0.6662, 0.1663, 0.0555], ["Ga", 0.8338, 0.5005, 0.0553], ["Ga", 0.0005, 0.8335, 0.055], ["Ga", 0.0007, 0.3344, 0.0553], ["N", 0.0, 0.5, 0.0688], ["N", 0.1667, 0.8333, 0.0688], ["N", 0.0, 0.0, 0.0688], ["N", 0.1667, 0.3333, 0.0688], ["N", 0.3333, 0.6667, 0.0688], ["N", 0.3333, 0.1667, 0.0688], ["N", 0.5, 0.5, 0.0688], ["N", 0.6667, 0.8333, 0.0688], ["N", 0.5, 0.0, 0.0688], ["N", 0.6667, 0.3333, 0.0688], ["N", 0.8333, 0.6667, 0.0688], ["N", 0.8333, 0.1667, 0.0688], ["Ga", 0.0, 0.5, 0.1104], ["Ga", 0.1667, 0.8333, 0.1104], ["Ga", 0.0, 0.0, 0.1104], ["Ga", 0.1667, 0.3333, 0.1104], ["Ga", 0.3333, 0.6667, 0.1104], ["Ga", 0.3333, 0.1667, 0.1104], ["Ga", 0.5, 0.5, 0.1104], ["Ga", 0.6667, 0.8333, 0.1104], ["Ga", 0.5, 0.0, 0.1104], ["Ga", 0.6667, 0.3333, 0.1104], ["Ga", 0.8333, 0.6667, 0.1104], ["Ga", 0.8333, 0.1667, 0.1104], ["N", 0.1667, 0.6667, 0.124], ["N", 0.3333, 1.0, 0.124], ["N", 0.1667, 0.1667, 0.124], ["N", 0.3333, 0.5, 0.124], ["N", 0.5, 0.8333, 0.124], ["N", 0.5, 0.3333, 0.124], ["N", 0.6667, 0.6667, 0.124], ["N", 0.8333, 1.0, 0.124], ["N", 0.6667, 0.1667, 0.124], ["N", 0.8333, 0.5, 0.124], ["N", 0.0, 0.8333, 0.124], ["N", 1.0, 0.3333, 0.124], ["Ga", 0.1667, 0.6667, 0.1656], ["Ga", 0.3333, 1.0, 0.1656], ["Ga", 0.1667, 0.1667, 0.1656], ["Ga", 0.3333, 0.5, 0.1656], ["Ga", 0.5, 0.8333, 0.1656], ["Ga", 0.5, 0.3333, 0.1656], ["Ga", 0.6667, 0.6667, 0.1656], ["Ga", 0.8333, 1.0, 0.1656], ["Ga", 0.6667, 0.1667, 0.1656], ["Ga", 0.8333, 0.5, 0.1656], ["Ga", 0.0, 0.8333, 0.1656], ["Ga", 1.0, 0.3333, 0.1656], ["N", 0.0, 0.5, 0.1792], ["N", 0.1667, 0.8333, 0.1792], ["N", 0.0, 0.0, 0.1792], ["N", 0.1667, 0.3333, 0.1792], ["N", 0.3333, 0.6667, 0.1792], ["N", 0.3333, 0.1667, 0.1792], ["N", 0.5, 0.5, 0.1792], ["N", 0.6667, 0.8333, 0.1792], ["N", 0.5, 0.0, 0.1792], ["N", 0.6667, 0.3333, 0.1792], ["N", 0.8333, 0.6667, 0.1792], ["N", 0.8333, 0.1667, 0.1792], ["Ga", 0.0, 0.5, 0.2208], ["Ga", 0.1667, 0.8333, 0.2208], ["Ga", 0.0, 0.0, 0.2208], ["Ga", 0.1667, 0.3333, 0.2208], ["Ga", 0.3333, 0.6667, 0.2208], ["Ga", 0.3333, 0.1667, 0.2208], ["Ga", 0.5, 0.5, 0.2208], ["Ga", 0.6667, 0.8333, 0.2208], ["Ga", 0.5, 0.0, 0.2208], ["Ga", 0.6667, 0.3333, 0.2208], ["Ga", 0.8333, 0.6667, 0.2208], ["Ga", 0.8333, 0.1667, 0.2208], ["N", 0.1667, 0.6667, 0.2344], ["N", 0.3333, 1.0, 0.2344], ["N", 0.1667, 0.1667, 0.2344], ["N", 0.3333, 0.5, 0.2344], ["N", 0.5, 0.8333, 0.2344], ["N", 0.5, 0.3333, 0.2344], ["N", 0.6667, 0.6667, 0.2344], ["N", 0.8333, 1.0, 0.2344], ["N", 0.6667, 0.1667, 0.2344], ["N", 0.8333, 0.5, 0.2344], ["N", 0.0, 0.8333, 0.2344], ["N", 1.0, 0.3333, 0.2344], ["H", 0.3333, 1.0, 0.2561], ["H", 0.1667, 0.1667, 0.2561], ["H", 0.3333, 0.5, 0.2561], ["H", 0.5, 0.8333, 0.2561], ["H", 0.6667, 0.6667, 0.2561], ["H", 0.6667, 0.1667, 0.2561], ["H", 0.8333, 0.5, 0.2561], ["H", 0.0, 0.8333, 0.2561], ["H", 1.0, 0.3333, 0.2561], ["O", 0.3576, 0.4893, 0.9123], ["Sc", 0.6753, 0.201, 0.6602], ["Ta", 0.8284, 0.6625, 0.676], ["Sc", 0.3392, 0.8324, 0.9373], ["O", 0.4509, 0.0406, 0.844], ["O", 0.8234, 0.5577, 0.713], ["O", 0.6186, 0.9369, 0.7495], ["O", 0.2311, 0.9877, 0.8066], ["O", 0.8549, 0.3379, 0.6772], ["O", 0.1419, 0.2798, 0.9618], ["Ta", 0.0145, 0.3439, 0.6605], ["Ta", 0.0166, 0.6637, 0.9346], ["Ta", 0.4023, 0.8296, 0.7548], ["O", 0.8942, 0.2491, 0.917], ["O", 0.4807, 0.6898, 0.6853], ["O", 0.8452, 0.1461, 0.9651], ["O", 0.253, 0.7807, 0.8418], ["O", 0.3521, 0.3585, 0.6888], ["O", 0.6671, 0.9798, 0.6834], ["Sc", 0.1297, 0.1601, 0.7087], ["O", 0.6961, 0.2257, 0.7312], ["O", 0.2315, 0.7815, 0.7767], ["O", 0.136, 0.2514, 0.9089], ["O", 0.644, 0.4824, 0.8196], ["O", 0.4598, 0.7749, 0.9112], ["Ta", 0.3506, 0.9208, 0.8135], ["O", 0.1344, 0.4676, 0.7864], ["O", 0.1604, 0.3499, 0.7308], ["O", 0.26, 0.3556, 0.8504], ["O", 0.3476, 0.6689, 0.7353], ["O", 0.3311, 0.8323, 0.6783], ["Sc", 0.7599, 0.9192, 0.7185], ["O", 0.2374, 0.0632, 0.6946], ["O", 0.8642, 0.6909, 0.9613], ["O", 0.8874, 0.5087, 0.9078], ["O", 0.1741, 0.7017, 0.9133], ["O", 0.2106, 0.0505, 0.8684], ["O", 0.9435, 0.5455, 0.8168], ["Ta", 0.0412, 0.3212, 0.7621], ["O", 0.023, 0.6959, 0.6787], ["O", 0.3858, 0.9568, 0.8982], ["O", 0.5657, 0.3564, 0.7391], ["O", 0.1374, 0.3459, 0.6325], ["O", 0.8491, 0.1737, 0.7754], ["O", 0.4894, 0.0204, 0.9591], ["O", 0.638, 0.3291, 0.6362], ["Ta", 0.8282, 0.7598, 0.7766], ["Sc", 0.4144, 0.1536, 0.7212], ["O", 0.1849, 0.8403, 0.6347], ["O", 0.3412, 0.2597, 0.8026], ["Sc", 0.3199, 0.0189, 0.6614], ["O", 0.1699, 0.8155, 0.9604], ["O", 0.6643, 0.6855, 0.9155], ["O", 0.6412, 0.5111, 0.6771], ["O", 0.4636, 0.4922, 0.9603], ["O", 0.4417, 0.5436, 0.7997], ["O", 0.6482, 0.2241, 0.9077], ["Ta", 0.1637, 0.6864, 0.6586], ["O", 0.0189, 0.3798, 0.8737], ["Ta", 0.4977, 0.6532, 0.9342], ["O", 0.4032, 0.972, 0.7333], ["Ta", 0.7603, 0.4088, 0.8193], ["Ta", 0.4376, 0.4079, 0.83], ["O", 0.6522, 0.852, 0.6351], ["Ta", 0.386, 0.1189, 0.8748], ["O", 0.0361, 0.5253, 0.6347], ["O", 0.9447, 0.0575, 0.728], ["O", 0.8661, 0.9866, 0.9151], ["O", 0.8216, 0.8253, 0.6854], ["O", 0.4691, 0.4708, 0.6328], ["O", 0.3656, 0.1894, 0.9623], ["Ta", 0.8388, 0.3406, 0.8916], ["Ta", 0.3715, 0.7973, 0.8736], ["O", 0.8353, 0.6667, 0.637], ["Ta", 0.8358, 0.8201, 0.9339], ["Sc", 0.3181, 0.5209, 0.7041], ["Ta", 0.9684, 0.1522, 0.9376], ["O", 0.8424, 0.5951, 0.7704], ["O", 0.5004, 0.0387, 0.7857], ["Ta", 0.1982, 0.4087, 0.8816], ["O", 0.982, 0.9871, 0.6342], ["O", 0.0841, 0.2, 0.7853], ["Sc", 0.3116, 0.3132, 0.9366], ["O", 0.5212, 0.8291, 0.8512], ["O", 0.3429, 0.7023, 0.6351], ["O", 0.5139, 0.5895, 0.8501], ["O", 0.4729, 0.2987, 0.8563], ["O", 0.3735, 0.6926, 0.9612], ["O", 0.0085, 0.1883, 0.6787], ["O", 0.279, 0.602, 0.8739], ["Ta", 0.187, 0.1099, 0.7835], ["O", 0.7096, 0.3065, 0.7852], ["O", 0.5035, 0.1951, 0.6816], ["Ta", 0.7551, 0.4298, 0.7413], ["Ta", 0.4792, 0.3585, 0.6603], ["O", 0.7224, 0.7791, 0.8067], ["Ta", 0.5265, 0.1898, 0.9394], ["Ta", 0.5058, 0.8339, 0.6617], ["O", 0.4471, 0.7975, 0.7974], ["Ta", 0.6714, 0.1221, 0.7637], ["O", 0.7407, 0.7653, 0.7452], ["O", 0.6628, 0.7932, 0.9608], ["O", 0.9468, 0.433, 0.7513], ["O", 0.9981, 0.5289, 0.9617], ["O", 0.0016, 0.914, 0.7794], ["O", 0.5067, 0.0101, 0.639], ["Sc", 0.8487, 0.0021, 0.6555], ["O", 0.8397, 0.1784, 0.6359], ["O", 0.41, 0.2228, 0.912], ["O", 0.1612, 0.517, 0.6807], ["O", 0.6544, 0.3281, 0.9622], ["Sc", 0.0539, 0.5919, 0.7806], ["O", 0.7572, 0.3185, 0.8533], ["O", 0.9652, 0.7894, 0.9146], ["Ta", 0.5355, 0.7107, 0.8195], ["O", 0.2519, 0.1424, 0.747], ["O", 0.3459, 0.1816, 0.6367], ["O", 0.9701, 0.9856, 0.9609]]}, "structure_after_r2scan": {"lattice_angstrom": [[9.567, 5.524, 0.0], [-9.567, 5.524, 0.0], [0.0, 0.0, 47.056]], "sites_fractional": [["Ga", 0.0037, 0.5034, 0.5953], ["Ga", 0.1688, 0.8363, 0.5953], ["Ga", 0.0019, 0.0013, 0.5959], ["Ga", 0.1663, 0.3362, 0.5951], ["Ga", 0.3349, 0.6703, 0.5959], ["Ga", 0.3356, 0.172, 0.597], ["Ga", 0.498, 0.5002, 0.5948], ["Ga", 0.666, 0.836, 0.5955], ["Ga", 0.5017, 0.0027, 0.5983], ["Ga", 0.6642, 0.3356, 0.5972], ["Ga", 0.8354, 0.669, 0.5976], ["Ga", 0.836, 0.1699, 0.5957], ["N", 0.1689, 0.6701, 0.5819], ["N", 0.3367, 0.0048, 0.5835], ["N", 0.1689, 0.1693, 0.5828], ["N", 0.3335, 0.5041, 0.5821], ["N", 0.5006, 0.8378, 0.5825], ["N", 0.5004, 0.335, 0.5818], ["N", 0.6682, 0.6688, 0.5835], ["N", 0.8336, 0.0021, 0.5823], ["N", 0.667, 0.1688, 0.5836], ["N", 0.8338, 0.5016, 0.5837], ["N", 0.0008, 0.8331, 0.5826], ["N", 0.9987, 0.3359, 0.5815], ["Ga", 0.1671, 0.6671, 0.5408], ["Ga", 0.3345, 0.0011, 0.5417], ["Ga", 0.1674, 0.167, 0.5413], ["Ga", 0.3332, 0.5008, 0.5409], ["Ga", 0.5, 0.8345, 0.5412], ["Ga", 0.5, 0.3329, 0.5409], ["Ga", 0.6673, 0.6671, 0.5415], ["Ga", 0.8335, 0.0005, 0.5411], ["Ga", 0.6664, 0.1667, 0.5418], ["Ga", 0.8331, 0.5, 0.5417], ["Ga", 0.9999, 0.833, 0.5413], ["Ga", 0.9995, 0.3335, 0.5407], ["N", 0.0, 0.5, 0.5275], ["N", 0.1667, 0.8333, 0.5275], ["N", 0.0, 0.0, 0.5275], ["N", 0.1667, 0.3333, 0.5275], ["N", 0.3333, 0.6667, 0.5275], ["N", 0.3333, 0.1667, 0.5275], ["N", 0.5, 0.5, 0.5275], ["N", 0.6667, 0.8333, 0.5275], ["N", 0.5, 0.0, 0.5275], ["N", 0.6667, 0.3333, 0.5275], ["N", 0.8333, 0.6667, 0.5275], ["N", 0.8333, 0.1667, 0.5275], ["Ga", 0.0, 0.5, 0.4859], ["Ga", 0.1667, 0.8333, 0.4859], ["Ga", 0.0, 0.0, 0.4859], ["Ga", 0.1667, 0.3333, 0.4859], ["Ga", 0.3333, 0.6667, 0.4859], ["Ga", 0.3333, 0.1667, 0.4859], ["Ga", 0.5, 0.5, 0.4859], ["Ga", 0.6667, 0.8333, 0.4859], ["Ga", 0.5, 0.0, 0.4859], ["Ga", 0.6667, 0.3333, 0.4859], ["Ga", 0.8333, 0.6667, 0.4859], ["Ga", 0.8333, 0.1667, 0.4859], ["N", 0.1667, 0.6667, 0.4723], ["N", 0.3333, 1.0, 0.4723], ["N", 0.1667, 0.1667, 0.4723], ["N", 0.3333, 0.5, 0.4723], ["N", 0.5, 0.8333, 0.4723], ["N", 0.5, 0.3333, 0.4723], ["N", 0.6667, 0.6667, 0.4723], ["N", 0.8333, 1.0, 0.4723], ["N", 0.6667, 0.1667, 0.4723], ["N", 0.8333, 0.5, 0.4723], ["N", 0.0, 0.8333, 0.4723], ["N", 1.0, 0.3333, 0.4723], ["Ga", 0.1667, 0.6667, 0.4307], ["Ga", 0.3333, 1.0, 0.4307], ["Ga", 0.1667, 0.1667, 0.4307], ["Ga", 0.3333, 0.5, 0.4307], ["Ga", 0.5, 0.8333, 0.4307], ["Ga", 0.5, 0.3333, 0.4307], ["Ga", 0.6667, 0.6667, 0.4307], ["Ga", 0.8333, 1.0, 0.4307], ["Ga", 0.6667, 0.1667, 0.4307], ["Ga", 0.8333, 0.5, 0.4307], ["Ga", 0.0, 0.8333, 0.4307], ["Ga", 1.0, 0.3333, 0.4307], ["N", 0.0, 0.5, 0.4171], ["N", 0.1667, 0.8333, 0.4171], ["N", 0.0, 0.0, 0.4171], ["N", 0.1667, 0.3333, 0.4171], ["N", 0.3333, 0.6667, 0.4171], ["N", 0.3333, 0.1667, 0.4171], ["N", 0.5, 0.5, 0.4171], ["N", 0.6667, 0.8333, 0.4171], ["N", 0.5, 0.0, 0.4171], ["N", 0.6667, 0.3333, 0.4171], ["N", 0.8333, 0.6667, 0.4171], ["N", 0.8333, 0.1667, 0.4171], ["Ga", 0.0, 0.5, 0.3755], ["Ga", 0.1667, 0.8333, 0.3755], ["Ga", 0.0, 0.0, 0.3755], ["Ga", 0.1667, 0.3333, 0.3755], ["Ga", 0.3333, 0.6667, 0.3755], ["Ga", 0.3333, 0.1667, 0.3755], ["Ga", 0.5, 0.5, 0.3755], ["Ga", 0.6667, 0.8333, 0.3755], ["Ga", 0.5, 0.0, 0.3755], ["Ga", 0.6667, 0.3333, 0.3755], ["Ga", 0.8333, 0.6667, 0.3755], ["Ga", 0.8333, 0.1667, 0.3755], ["N", 0.1667, 0.6667, 0.3619], ["N", 0.3333, 1.0, 0.3619], ["N", 0.1667, 0.1667, 0.3619], ["N", 0.3333, 0.5, 0.3619], ["N", 0.5, 0.8333, 0.3619], ["N", 0.5, 0.3333, 0.3619], ["N", 0.6667, 0.6667, 0.3619], ["N", 0.8333, 1.0, 0.3619], ["N", 0.6667, 0.1667, 0.3619], ["N", 0.8333, 0.5, 0.3619], ["N", 0.0, 0.8333, 0.3619], ["N", 1.0, 0.3333, 0.3619], ["H", 0.3333, 1.0, 0.3402], ["H", 0.1667, 0.1667, 0.3402], ["H", 0.3333, 0.5, 0.3402], ["H", 0.5, 0.8333, 0.3402], ["H", 0.6667, 0.6667, 0.3402], ["H", 0.6667, 0.1667, 0.3402], ["H", 0.8333, 0.5, 0.3402], ["H", 0.0, 0.8333, 0.3402], ["H", 1.0, 0.3333, 0.3402], ["Ga", 1.0, 0.4995, 0.9998], ["Ga", 0.1651, 0.8295, 0.9994], ["Ga", 0.997, 0.9951, 0.9998], ["Ga", 0.1607, 0.3249, 0.0], ["Ga", 0.3346, 0.6649, 0.0001], ["Ga", 0.334, 0.1655, 0.0011], ["Ga", 0.4963, 0.4962, 0.9996], ["Ga", 0.6667, 0.8293, 0.9993], ["Ga", 0.5002, 0.0008, 0.0001], ["Ga", 0.6672, 0.3349, 0.0016], ["Ga", 0.8344, 0.6648, 0.0], ["Ga", 0.8328, 0.1629, 0.002], ["N", 0.1687, 0.6653, 0.0136], ["N", 0.3323, 0.9968, 0.0133], ["N", 0.1647, 0.1607, 0.0139], ["N", 0.3286, 0.4951, 0.0132], ["N", 0.5024, 0.835, 0.013], ["N", 0.4999, 0.3338, 0.0144], ["N", 0.6649, 0.6615, 0.0132], ["N", 0.8309, 0.9938, 0.0144], ["N", 0.6657, 0.1658, 0.0136], ["N", 0.8338, 0.4992, 0.0139], ["N", 0.0011, 0.8316, 0.0136], ["N", 0.9994, 0.3331, 0.0137], ["Ga", 0.1671, 0.6667, 0.0549], ["Ga", 0.3328, 0.9992, 0.055], ["Ga", 0.1661, 0.1656, 0.0552], ["Ga", 0.3325, 0.4993, 0.0549], ["Ga", 0.5008, 0.8339, 0.0548], ["Ga", 0.5, 0.3341, 0.0555], ["Ga", 0.6665, 0.6658, 0.0548], ["Ga", 0.833, 0.9984, 0.0554], ["Ga", 0.6663, 0.1663, 0.0553], ["Ga", 0.8337, 0.5004, 0.0552], ["Ga", 0.0005, 0.8335, 0.055], ["Ga", 0.0006, 0.3341, 0.0552], ["N", 0.0, 0.5, 0.0688], ["N", 0.1667, 0.8333, 0.0688], ["N", 0.0, 0.0, 0.0688], ["N", 0.1667, 0.3333, 0.0688], ["N", 0.3333, 0.6667, 0.0688], ["N", 0.3333, 0.1667, 0.0688], ["N", 0.5, 0.5, 0.0688], ["N", 0.6667, 0.8333, 0.0688], ["N", 0.5, 0.0, 0.0688], ["N", 0.6667, 0.3333, 0.0688], ["N", 0.8333, 0.6667, 0.0688], ["N", 0.8333, 0.1667, 0.0688], ["Ga", 0.0, 0.5, 0.1104], ["Ga", 0.1667, 0.8333, 0.1104], ["Ga", 0.0, 0.0, 0.1104], ["Ga", 0.1667, 0.3333, 0.1104], ["Ga", 0.3333, 0.6667, 0.1104], ["Ga", 0.3333, 0.1667, 0.1104], ["Ga", 0.5, 0.5, 0.1104], ["Ga", 0.6667, 0.8333, 0.1104], ["Ga", 0.5, 0.0, 0.1104], ["Ga", 0.6667, 0.3333, 0.1104], ["Ga", 0.8333, 0.6667, 0.1104], ["Ga", 0.8333, 0.1667, 0.1104], ["N", 0.1667, 0.6667, 0.124], ["N", 0.3333, 1.0, 0.124], ["N", 0.1667, 0.1667, 0.124], ["N", 0.3333, 0.5, 0.124], ["N", 0.5, 0.8333, 0.124], ["N", 0.5, 0.3333, 0.124], ["N", 0.6667, 0.6667, 0.124], ["N", 0.8333, 1.0, 0.124], ["N", 0.6667, 0.1667, 0.124], ["N", 0.8333, 0.5, 0.124], ["N", 0.0, 0.8333, 0.124], ["N", 1.0, 0.3333, 0.124], ["Ga", 0.1667, 0.6667, 0.1656], ["Ga", 0.3333, 1.0, 0.1656], ["Ga", 0.1667, 0.1667, 0.1656], ["Ga", 0.3333, 0.5, 0.1656], ["Ga", 0.5, 0.8333, 0.1656], ["Ga", 0.5, 0.3333, 0.1656], ["Ga", 0.6667, 0.6667, 0.1656], ["Ga", 0.8333, 1.0, 0.1656], ["Ga", 0.6667, 0.1667, 0.1656], ["Ga", 0.8333, 0.5, 0.1656], ["Ga", 0.0, 0.8333, 0.1656], ["Ga", 1.0, 0.3333, 0.1656], ["N", 0.0, 0.5, 0.1792], ["N", 0.1667, 0.8333, 0.1792], ["N", 0.0, 0.0, 0.1792], ["N", 0.1667, 0.3333, 0.1792], ["N", 0.3333, 0.6667, 0.1792], ["N", 0.3333, 0.1667, 0.1792], ["N", 0.5, 0.5, 0.1792], ["N", 0.6667, 0.8333, 0.1792], ["N", 0.5, 0.0, 0.1792], ["N", 0.6667, 0.3333, 0.1792], ["N", 0.8333, 0.6667, 0.1792], ["N", 0.8333, 0.1667, 0.1792], ["Ga", 0.0, 0.5, 0.2208], ["Ga", 0.1667, 0.8333, 0.2208], ["Ga", 0.0, 0.0, 0.2208], ["Ga", 0.1667, 0.3333, 0.2208], ["Ga", 0.3333, 0.6667, 0.2208], ["Ga", 0.3333, 0.1667, 0.2208], ["Ga", 0.5, 0.5, 0.2208], ["Ga", 0.6667, 0.8333, 0.2208], ["Ga", 0.5, 0.0, 0.2208], ["Ga", 0.6667, 0.3333, 0.2208], ["Ga", 0.8333, 0.6667, 0.2208], ["Ga", 0.8333, 0.1667, 0.2208], ["N", 0.1667, 0.6667, 0.2344], ["N", 0.3333, 1.0, 0.2344], ["N", 0.1667, 0.1667, 0.2344], ["N", 0.3333, 0.5, 0.2344], ["N", 0.5, 0.8333, 0.2344], ["N", 0.5, 0.3333, 0.2344], ["N", 0.6667, 0.6667, 0.2344], ["N", 0.8333, 1.0, 0.2344], ["N", 0.6667, 0.1667, 0.2344], ["N", 0.8333, 0.5, 0.2344], ["N", 0.0, 0.8333, 0.2344], ["N", 1.0, 0.3333, 0.2344], ["H", 0.3333, 1.0, 0.2561], ["H", 0.1667, 0.1667, 0.2561], ["H", 0.3333, 0.5, 0.2561], ["H", 0.5, 0.8333, 0.2561], ["H", 0.6667, 0.6667, 0.2561], ["H", 0.6667, 0.1667, 0.2561], ["H", 0.8333, 0.5, 0.2561], ["H", 0.0, 0.8333, 0.2561], ["H", 1.0, 0.3333, 0.2561], ["O", 0.3525, 0.4866, 0.9127], ["Sc", 0.6762, 0.1964, 0.6606], ["Ta", 0.8313, 0.6606, 0.676], ["Sc", 0.3384, 0.8309, 0.9373], ["O", 0.4615, 0.0497, 0.8435], ["O", 0.8283, 0.5582, 0.7133], ["O", 0.6256, 0.9411, 0.7493], ["O", 0.2403, 0.9904, 0.8058], ["O", 0.8572, 0.3364, 0.6768], ["O", 0.1384, 0.2757, 0.9617], ["Ta", 0.0163, 0.34, 0.6606], ["Ta", 0.0159, 0.6578, 0.9346], ["Ta", 0.4091, 0.8334, 0.7548], ["O", 0.8786, 0.2213, 0.9139], ["O", 0.4822, 0.6844, 0.6845], ["O", 0.8444, 0.1464, 0.9642], ["O", 0.2577, 0.7843, 0.8415], ["O", 0.3556, 0.3578, 0.689], ["O", 0.6681, 0.9765, 0.6832], ["Sc", 0.1311, 0.1577, 0.7094], ["O", 0.7076, 0.2297, 0.7317], ["O", 0.2403, 0.7842, 0.7768], ["O", 0.1319, 0.2458, 0.9091], ["O", 0.648, 0.4845, 0.819], ["O", 0.458, 0.7713, 0.9114], ["Ta", 0.3612, 0.9258, 0.8138], ["O", 0.1441, 0.4758, 0.7871], ["O", 0.1624, 0.35, 0.7311], ["O", 0.2637, 0.3549, 0.8507], ["O", 0.3564, 0.673, 0.7351], ["O", 0.3345, 0.8298, 0.6782], ["Sc", 0.7604, 0.914, 0.7188], ["O", 0.2393, 0.062, 0.6949], ["O", 0.8627, 0.6846, 0.9612], ["O", 0.8873, 0.4992, 0.9087], ["O", 0.1739, 0.6982, 0.9129], ["O", 0.2212, 0.0579, 0.8665], ["O", 0.9468, 0.5462, 0.8174], ["Ta", 0.05, 0.3273, 0.7634], ["O", 0.0256, 0.6936, 0.6785], ["O", 0.3843, 0.9543, 0.8978], ["O", 0.5727, 0.3562, 0.7391], ["O", 0.139, 0.3427, 0.6325], ["O", 0.8593, 0.1772, 0.7755], ["O", 0.4874, 0.0189, 0.959], ["O", 0.638, 0.3226, 0.636], ["Ta", 0.8347, 0.7638, 0.7779], ["Sc", 0.4169, 0.1537, 0.7216], ["O", 0.1879, 0.8368, 0.6347], ["O", 0.3513, 0.2656, 0.8026], ["Sc", 0.3214, 0.015, 0.6618], ["O", 0.1685, 0.8129, 0.9601], ["O", 0.6598, 0.6778, 0.9155], ["O", 0.6458, 0.506, 0.6767], ["O", 0.4614, 0.4886, 0.9604], ["O", 0.4451, 0.5481, 0.8008], ["O", 0.6408, 0.2214, 0.9072], ["Ta", 0.1667, 0.682, 0.6589], ["O", 0.0203, 0.3799, 0.8746], ["Ta", 0.4956, 0.6499, 0.9348], ["O", 0.4065, 0.9707, 0.7323], ["Ta", 0.764, 0.4102, 0.8199], ["Ta", 0.4442, 0.4115, 0.831], ["O", 0.6541, 0.8507, 0.6348], ["Ta", 0.3938, 0.1223, 0.875], ["O", 0.0394, 0.5237, 0.6345], ["O", 0.9459, 0.0509, 0.7275], ["O", 0.8646, 0.9754, 0.9146], ["O", 0.8226, 0.8223, 0.6852], ["O", 0.4718, 0.466, 0.6329], ["O", 0.3623, 0.1862, 0.9624], ["Ta", 0.835, 0.3317, 0.8916], ["Ta", 0.3683, 0.7921, 0.8742], ["O", 0.8376, 0.6661, 0.6369], ["Ta", 0.8323, 0.8107, 0.9337], ["Sc", 0.3221, 0.5194, 0.7046], ["Ta", 0.9645, 0.1429, 0.937], ["O", 0.8477, 0.598, 0.771], ["O", 0.5054, 0.0417, 0.7846], ["Ta", 0.1983, 0.4055, 0.8818], ["O", 0.9825, 0.9867, 0.6337], ["O", 0.0935, 0.2058, 0.7859], ["Sc", 0.3076, 0.3098, 0.9369], ["O", 0.5209, 0.8303, 0.8521], ["O", 0.3449, 0.7001, 0.6349], ["O", 0.522, 0.592, 0.851], ["O", 0.4839, 0.304, 0.8569], ["O", 0.3708, 0.6903, 0.9612], ["O", 0.0116, 0.1861, 0.6788], ["O", 0.2799, 0.598, 0.8728], ["Ta", 0.1961, 0.1149, 0.7841], ["O", 0.7172, 0.3081, 0.7858], ["O", 0.5041, 0.191, 0.6818], ["Ta", 0.7624, 0.4335, 0.7422], ["Ta", 0.4813, 0.3542, 0.6606], ["O", 0.7274, 0.7832, 0.8076], ["Ta", 0.5236, 0.1892, 0.9399], ["Ta", 0.5077, 0.8309, 0.6617], ["O", 0.4579, 0.8053, 0.7979], ["Ta", 0.6813, 0.1264, 0.7641], ["O", 0.7467, 0.7659, 0.7463], ["O", 0.6606, 0.7906, 0.9606], ["O", 0.9551, 0.4379, 0.752], ["O", 0.0003, 0.5235, 0.9615], ["O", 0.0075, 0.9192, 0.7793], ["O", 0.5086, 0.0067, 0.6388], ["Sc", 0.8507, 0.9994, 0.6558], ["O", 0.8423, 0.1766, 0.6358], ["O", 0.4069, 0.2216, 0.9122], ["O", 0.1647, 0.5143, 0.6805], ["O", 0.6529, 0.3285, 0.9621], ["Sc", 0.0609, 0.597, 0.7817], ["O", 0.7592, 0.3151, 0.8533], ["O", 0.9598, 0.7785, 0.9139], ["Ta", 0.5415, 0.7144, 0.8206], ["O", 0.257, 0.1458, 0.7474], ["O", 0.3479, 0.1772, 0.6367], ["O", 0.9684, 0.981, 0.9605]]}, "definitions": "The barrier for holes is the channel's valence edge less the insulator's, and that for electrons is the insulator's conduction edge less the channel's. By our own rule, the glass's valence edge passes over one filled level for every 20 anions, which in oxides usually puts it 0.2 to 0.7 eV under the highest, and with nitrogen can put it further. Its conduction edge passes over up to as many empty levels that are spread over fewer than ten atoms.", "run_times": ["r²SCAN and HSE06 on the channel's crystal (4 atoms): 11 s on 16 vCPUs (Intel Xeon).", "melt, quench and vibrations of the glass with PET-MAD, 6 runs (96 atoms): 1,505 to 1,688 s each on 4 vCPUs (AMD EPYC).", "r²SCAN relaxation of the glass in the DFT code, 6 runs (96 atoms): 323 to 549 s each on 16 vCPUs (Intel Xeon).", "levels of the glass in the DFT code, once with HSE06 and twice with dielectric-dependent PBE0, 6 runs (96 atoms): 288 to 812 s each on 16 vCPUs (Intel Xeon).", "melt and quench of the insulator on the channel with PET-MAD, 10 runs (286 atoms): 1,160 to 1,697 s each on 16 vCPUs (AMD EPYC).", "r²SCAN relaxation of the stack in the DFT code, 10 runs (376 atoms): 507 to 1,589 s each on 16 vCPUs (Intel Xeon)."]}